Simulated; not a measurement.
{"title": "The resistivity that dilute C adds to TiSi2 (C49)", "method": "Plane-wave PAW DFT in our DFT code, at 570 eV with a Fermi–Dirac smearing of 0.1 eV. In a small cell of 72 sites, r²SCAN relaxed each defect from one or more shaken starts with no symmetry, and the lowest end was searched for lower electronic and magnetic states in each functional but LAK, which is run without spin, and only where r²SCAN finds no moment. A moment that gains under 0.01 eV is dropped. That form, and up to two within 0.2 eV of it, were then relaxed with their symmetry held in a large cell of 216 sites at the crystal's own lattice, which chose between them. The resistivity is that of a lone defect in the infinite metal, to all orders in the large cell's self-consistent potential (on 3×3×3 k-points), and is averaged over its equivalent sites and orientations. One at.% is one defect for each 100 of the crystal's atoms. At the Ti site and the Si site 4c (number 2), a separate search in that small cell began with the guest in holes beside the empty site, or in the place of an unlike neighbour that had moved onto it. A few of its lowest new ends were further starts, and were ranked in the large cell too. One is taken if it's lower by about 0.02 eV or more. At the Ti site and the Si site 4c (number 2), a lower form of another sort, with the guest well off that site or a host atom off its own, is given separately, as a pair. Its gain is from the final runs, while the energies of the next lowest ends are the relaxations', so the two can differ. PBEsol, RPBE and LAK take the same structure, scaled to their own volume of the crystal. It's the cold, dilute limit, with no phonons, clusters or Kondo effect, and with no spin–orbit coupling unless that is named.", "our tests": "In our r²SCAN tests on about ten symmetric defects in six good metals, a denser mesh or a smearing of 0.04 eV changed the resistivity by at most 2%, and a cell of half the size by at most 4% (or 5% for one very weak scatterer). On 28 impurities' places, about twice as many fresh starts of the same kinds found nothing lower by more than about 0.01 eV, but other kinds of start often did. The functionals' spread is no bound on the error. Every guest between the sites also had a separate search, which began with it in a host atom's place. That found a lower form for about one in twelve, all in compounds, and their records give that form or tell of it. About half of all the guests between the sites also had a wider search in VASP, which led to a form lower than ours for about 4% of them, so some of the rest probably have one too. Where H, B, C, N, O, F, P, S, Cl or Ar stands for a host atom, it was also searched from farther off that site. That found a lower form or pair at about one site in five, as their records say. Other guests had that search only in a few roomy hosts. About 600 of the searched sites also had a wider search in VASP, which led to a still lower form or pair at about 4% of them, so some of the rest probably have one too.", "lab check": "This method passed its lab check on elemental metals. The main method differed from the measured residual resistivities of 67 solutes and vacancies, in 12 elemental metals, by 30% on average, where our limit for passing is 35%. The 6 vacancies were off by a factor of 1.6 on average (5 too high), and the 12 solutes in cobalt by a factor of 1.6 on average (11 too low). The worst was a magnetic solute, too low by a factor of 4.9 in r²SCAN, but within a quarter in three other functionals. The main method differed from 6 less certain values, among them Ru's only two, by a factor of 2.3 on average. We found no measurement for Rh, Ir or a compound.", "host": {"formula": "TiSi2", "structure": "C49", "space group": "Cmcm (63)", "a, b and c in r²SCAN, Å": [3.528, 13.514, 3.565]}, "defects": [{"defect": "C between the sites", "the added resistivity in the dilute limit, in µΩ·cm per at.%, as a mean over directions": {"r²SCAN": 22.5, "PBEsol": 22.1, "RPBE": 22.7, "LAK": 23.4}, "the methods' range, as % of their mean": 6, "that resistivity along each axis, in r²SCAN": {"a": 13.4, "b": 37.0, "c": 17.2}, "that resistivity from the small cell, in r²SCAN": {"relaxed": 24.1}, "the relaxed defect, in r²SCAN": {"nearest atoms' distances from it, Å (and those of their sites in the perfect crystal)": ["2 Si at 1.89 (1.89)", "1 Si at 1.94 (1.90)", "2 Ti at 1.99 (1.78)"], "largest move of a host atom, Å": 0.21, "swelling of the crystal at a fixed number of sites, Å³, from the stress": 10.7, "Bader charge, e": -2.61, "host atoms' median Bader charges, e": {"Ti": 1.25}}, "search": {"starts": 7, "of which ended in this form": 4, "next lowest ends, in r²SCAN": [{"eV higher, in the large cell": 0.16, "nearest atoms": {"Si": 3, "Ti": 2}, "shortest distance, Å": 1.88}, {"eV higher, in the small cell": 1.28, "nearest atoms": {"Si": 4, "Ti": 1}, "shortest distance, Å": 1.9}, {"eV higher, in the small cell": 1.51, "nearest atoms": {"Si": 3, "Ti": 1}, "shortest distance, Å": 1.78}]}}, {"defect": "C bound to a vacancy on the Ti site", "the added resistivity in the dilute limit, in µΩ·cm per at.%, as a mean over directions": {"r²SCAN": 62.5, "PBEsol": 57.5, "RPBE": 60.7, "LAK": 63.9}, "the methods' range, as % of their mean": 10, "that resistivity along each axis, in r²SCAN": {"a": 48.3, "b": 101.0, "c": 38.2}, "that resistivity from the small cell, in r²SCAN": {"relaxed": 64.1, "with the host's atoms left on their sites": 71.5}, "the relaxed defect, in r²SCAN": {"nearest atoms' distances from it, Å (and those of their sites in the perfect crystal)": ["2 Si at 1.83 (1.89)", "1 Si at 1.89 (1.94)", "1 Ti at 2.11 (1.95)"], "largest move of a host atom, Å": 0.17, "distance from the site's middle, Å": 1.62, "swelling of the crystal at a fixed number of sites, Å³, from the stress": 1.9, "Bader charge, e": -2.59, "host atoms' median Bader charges, e": {"Ti": 1.25}}, "search": {"starts": 7, "of which ended in this form": 2, "next lowest ends, in r²SCAN": [{"eV higher, in the large cell": 0.1, "nearest atoms": {"Si": 3, "Ti": 1}, "shortest distance, Å": 1.84}, {"eV higher, in the small cell": 0.76, "nearest atoms": {"Si": 4}, "shortest distance, Å": 1.87}, {"eV higher, in the small cell": 0.82, "nearest atoms": {"Si": 3, "Ti": 1}, "shortest distance, Å": 1.82}]}, "doubts": ["Some of these results are doubtful; see the notes after them."], "notes_on_the_results": {"doubts": ["In r²SCAN it's only metastable, since the same atoms are 0.06 eV lower as a pair: C in a hole 2.8 Å from a vacancy on the Ti site."]}}, {"defect": "C on the Si site 4c (number 1)", "the added resistivity in the dilute limit, in µΩ·cm per at.%, as a mean over directions": {"r²SCAN": 5.52, "PBEsol": 5.04, "RPBE": 4.77, "LAK": 5.75}, "the methods' range, as % of their mean": 19, "that resistivity along each axis, in r²SCAN": {"a": 4.86, "b": 7.95, "c": 3.74}, "that resistivity from the small cell, in r²SCAN": {"relaxed": 5.54, "with the host's atoms left on their sites": 4.3}, "the relaxed defect, in r²SCAN": {"nearest atoms' distances from it, Å (and those of their sites in the perfect crystal)": ["2 Si at 1.98 (2.10)", "2 Ti at 2.47 (2.47)"], "largest move of a host atom, Å": 0.13, "distance from the site's middle, Å": 0.46, "swelling of the crystal at a fixed number of sites, Å³, from the stress": -8.7, "Bader charge, e": -2.13, "host atoms' median Bader charges, e": {"Ti": 1.25}}, "search": {"starts": 6, "of which ended in this form": 6}}, {"defect": "C on the Si site 4c (number 2)", "the added resistivity in the dilute limit, in µΩ·cm per at.%, as a mean over directions": {"r²SCAN": 17.8, "PBEsol": 15.8, "RPBE": 15.9, "LAK": 18.8}, "the methods' range, as % of their mean": 18, "that resistivity along each axis, in r²SCAN": {"a": 9.87, "b": 34.1, "c": 9.27}, "that resistivity from the small cell, in r²SCAN": {"relaxed": 17.8, "with the host's atoms left on their sites": 11.2}, "the relaxed defect, in r²SCAN": {"nearest atoms' distances from it, Å (and those of their sites in the perfect crystal)": ["2 Si at 2.08 (2.25)", "1 Ti at 2.30 (2.36)"], "largest move of a host atom, Å": 0.18, "distance from the site's middle, Å": 0.39, "swelling of the crystal at a fixed number of sites, Å³, from the stress": -6.0, "Bader charge, e": -1.66, "host atoms' median Bader charges, e": {"Ti": 1.25}}, "search": {"starts": 8, "of which ended in this form": 2, "next lowest ends, in r²SCAN": [{"eV higher, in the large cell": 0.0, "nearest atoms": {"Si": 2, "Ti": 3}, "shortest distance, Å": 2.08}, {"eV higher, in the small cell": 1.94, "nearest atoms": {"Si": 2, "Ti": 3}, "shortest distance, Å": 1.89}]}, "doubts": ["Some of these results are doubtful; see the notes after them."], "notes_on_the_results": {"doubts": ["In r²SCAN it's only metastable, since the same atoms are 0.51 eV lower as a pair: C in a hole 2.1 Å from a vacancy on the Si site 4c (number 2).", "Another form lies within 0.04 eV, and may be the real one."]}}], "lower pairs": [{"defect": "C in a hole 2.8 Å from a vacancy on the Ti site", "the added resistivity in the dilute limit, in µΩ·cm per at.%, as a mean over directions": {"r²SCAN": 89.4, "PBEsol": 85.2, "RPBE": 89.6, "LAK": 90.2}, "the methods' range, as % of their mean": 6, "its energy less that of C bound to a vacancy on the Ti site, which has the same atoms, eV": {"r²SCAN": -0.06, "PBEsol": -0.08, "RPBE": -0.08}, "that resistivity along each axis, in r²SCAN": {"a": 69.9, "b": 149.0, "c": 48.9}, "that resistivity from the small cell, in r²SCAN": {"relaxed": 90.2, "with the host's atoms left on their sites": 107.0}, "the relaxed defect, in r²SCAN": {"nearest atoms' distances from it, Å (and those of their sites in the perfect crystal)": ["2 Si at 1.88 (1.88)", "1 Si at 1.93 (1.94)", "2 Ti at 2.00 (1.78)"], "largest move of a host atom, Å": 0.21, "distance from the site's middle, Å": 2.83, "swelling of the crystal at a fixed number of sites, Å³, from the stress": 5.0, "Bader charge, e": -2.6, "host atoms' median Bader charges, e": {"Ti": 1.25}}, "search": {"starts": 8, "of which ended in this form": 1, "next lowest ends, in r²SCAN": [{"eV higher, in the large cell": 0.06, "nearest atoms": {"Si": 3, "Ti": 1}, "shortest distance, Å": 1.83}]}}, {"defect": "C in a hole 2.1 Å from a vacancy on the Si site 4c (number 2)", "the added resistivity in the dilute limit, in µΩ·cm per at.%, as a mean over directions": {"r²SCAN": 62.9, "PBEsol": 58.5, "RPBE": 63.5, "LAK": 65.9}, "the methods' range, as % of their mean": 12, "its energy less that of C on the Si site 4c (number 2), which has the same atoms, eV": {"r²SCAN": -0.51, "PBEsol": -0.31, "RPBE": -0.51}, "that resistivity along each axis, in r²SCAN": {"a": 25.0, "b": 120.0, "c": 44.2}, "that resistivity from the small cell, in r²SCAN": {"relaxed": 62.3, "with the host's atoms left on their sites": 68.0}, "the relaxed defect, in r²SCAN": {"nearest atoms' distances from it, Å (and those of their sites in the perfect crystal)": ["2 Si at 1.82 (1.83)", "2 Ti at 2.00 (1.79)"], "largest move of a host atom, Å": 0.22, "distance from the site's middle, Å": 2.1, "swelling of the crystal at a fixed number of sites, Å³, from the stress": 4.0, "Bader charge, e": -2.41, "host atoms' median Bader charges, e": {"Ti": 1.25}}, "search": {"starts": 9, "of which ended in this form": 1, "next lowest ends, in r²SCAN": [{"eV higher, in the large cell": 0.52, "nearest atoms": {"Si": 2, "Ti": 1}, "shortest distance, Å": 2.08}]}}], "where it sits": {"about": "Each place's energy over the lowest one's, in eV, with any host atom that it replaces returned to the crystal. Vibrations are left out, and this doesn't say how much dissolves. The energies depend on the host's chemical potentials, and are given at the two outer bounds, where one of its own point defects costs nothing. A compound that forms a second phase first can stop an eV or more short of either. A functional is left out if those defects lack it, or if in it they would form by themselves. A place that is lowest at both bounds is lowest at any composition, and otherwise these don't settle it.", "at the bound that is rich in Ti": {"between the sites": {"r²SCAN": 1.02, "PBEsol": 1.04, "RPBE": 0.84}, "bound to a vacancy on the Ti site": {"r²SCAN": 2.92, "PBEsol": 3.1, "RPBE": 2.59}, "on the Si site 4c (number 1)": {"r²SCAN": 0.0, "PBEsol": 0.0, "RPBE": 0.0}, "on the Si site 4c (number 2)": {"r²SCAN": 1.27, "PBEsol": 1.16, "RPBE": 1.11}, "in a hole 2.8 Å from a vacancy on the Ti site": {"r²SCAN": 2.86, "PBEsol": 3.02, "RPBE": 2.51}, "in a hole 2.1 Å from a vacancy on the Si site 4c (number 2)": {"r²SCAN": 0.76, "PBEsol": 0.84, "RPBE": 0.6}}, "at the bound that is rich in Si": {"between the sites": {"r²SCAN": 0.59, "PBEsol": 0.54, "RPBE": 0.52}, "bound to a vacancy on the Ti site": {"r²SCAN": 0.06, "PBEsol": 0.08, "RPBE": 0.08}, "on the Si site 4c (number 1)": {"r²SCAN": 0.79, "PBEsol": 0.77, "RPBE": 0.77}, "on the Si site 4c (number 2)": {"r²SCAN": 2.06, "PBEsol": 1.92, "RPBE": 1.89}, "in a hole 2.8 Å from a vacancy on the Ti site": {"r²SCAN": 0.0, "PBEsol": 0.0, "RPBE": 0.0}, "in a hole 2.1 Å from a vacancy on the Si site 4c (number 2)": {"r²SCAN": 1.55, "PBEsol": 1.61, "RPBE": 1.37}}, "halfway between those": {"between the sites": {"r²SCAN": 0.41, "PBEsol": 0.41, "RPBE": 0.29}, "bound to a vacancy on the Ti site": {"r²SCAN": 1.09, "PBEsol": 1.2, "RPBE": 0.95}, "on the Si site 4c (number 1)": {"r²SCAN": 0.0, "PBEsol": 0.0, "RPBE": 0.0}, "on the Si site 4c (number 2)": {"r²SCAN": 1.27, "PBEsol": 1.16, "RPBE": 1.11}, "in a hole 2.8 Å from a vacancy on the Ti site": {"r²SCAN": 1.04, "PBEsol": 1.13, "RPBE": 0.87}, "in a hole 2.1 Å from a vacancy on the Si site 4c (number 2)": {"r²SCAN": 0.76, "PBEsol": 0.84, "RPBE": 0.6}}}, "series": ["The resistivity of C between the sites in conductors for wiring", "The resistivity of foreign atoms between the sites of TiSi2 (C49)", "The resistivity of C in place of an atom in conductors for wiring", "The resistivity of foreign atoms on the Ti site of TiSi2 (C49)", "The resistivity of foreign atoms on the Si site 4c (number 1) of TiSi2 (C49)", "The resistivity of foreign atoms on the Si site 4c (number 2) of TiSi2 (C49)", "The resistivity of C paired with a vacancy or a displaced atom in conductors for wiring"], "structures, in r²SCAN": {"crystal": {"primitive vectors, Å": [[3.5275, 0.0, 0.0], [0.0, 0.0, 3.5654], [1.7638, -6.7569, 0.0]], "atoms, Å": ["Ti 1.7638 -5.3624 2.6741", "Ti 3.5275 -1.3945 0.8914", "Si 1.7638 -0.7882 2.6741", "Si 3.5275 -5.9687 0.8914", "Si 3.5275 -3.374 2.6741", "Si 1.7638 -3.3829 0.8914"], "supercell, in primitive vectors": [[-3, -3, 0], [3, -3, 0], [2, 0, 2]]}, "C between the sites": {"place in the crystal, Å": [1.764, -5.283, 0.891], "nearest atoms, from there": ["C 0 0 0", "Si 1.758 -0.691 0", "Si -1.758 -0.691 0", "Si 0 1.936 0", "Ti 0 -0.067 -1.993", "Ti 0 -0.067 1.993", "Ti 0 -2.897 0", "Si -1.787 1.937 -1.831", "Si 1.787 1.937 -1.831", "Si 1.787 1.937 1.831", "Si -1.787 1.937 1.831", "Si 1.761 -2.275 -1.809", "Si -1.761 -2.275 -1.809", "Si -1.761 -2.275 1.809", "Si 1.761 -2.275 1.809", "Ti 3.51 -0.071 1.79", "Ti -3.51 -0.071 -1.79", "Ti 3.51 -0.071 -1.79", "Ti -3.51 -0.071 1.79", "Si 3.519 1.9 0", "Si -3.519 1.9 0", "Si 0 1.951 3.612", "Si 0 1.951 -3.612", "Si -1.812 -0.714 -3.619", "Si 1.812 -0.714 3.619", "Si 1.812 -0.714 -3.619", "Si -1.812 -0.714 3.619"]}, "C bound to a vacancy on the Ti site": {"place in the crystal, Å": [1.764, -5.362, 2.674], "nearest atoms, from there": ["C 0 0.042 1.618", "Si 1.651 -0.513 -1.7", "Si -1.651 -0.513 -1.7", "Si 1.726 -0.551 1.679", "Si -1.726 -0.551 1.679", "Si 0 1.894 -1.714", "Si 0 1.929 1.718", "Si 1.801 1.974 -0.053", "Si -1.801 1.974 -0.053", "Si -1.77 -2.187 -0.053", "Si 1.77 -2.187 -0.053", "Ti 0 -2.8 1.775", "Ti 0 -2.79 -1.796", "Ti 3.538 0.003 -0.025", "Ti -3.538 0.003 -0.025", "Ti 0 0.007 -3.572", "Ti 0 -0.002 3.73", "Si 3.531 1.974 1.779", "Si -3.531 1.974 1.779", "Si 3.544 1.992 -1.798", "Si -3.544 1.992 -1.798", "Si -1.756 1.994 -3.569", "Si 1.756 1.994 -3.569", "Si 1.765 2.001 3.591", "Si -1.765 2.001 3.591", "Si 1.775 -2.118 -3.532", "Si -1.775 -2.118 -3.532"]}, "C on the Si site 4c (number 1)": {"place in the crystal, Å": [1.764, -0.788, 2.674], "nearest atoms, from there": ["C 0 0.457 0", "Si 0 1.497 -1.685", "Si 0 1.497 1.685", "Ti 1.714 -0.593 1.698", "Ti 1.714 -0.593 -1.698", "Ti -1.714 -0.593 -1.698", "Ti -1.714 -0.593 1.698", "Ti -1.767 2.182 0", "Ti 1.767 2.182 0", "Si 1.748 -2.6 0", "Si -1.748 -2.6 0", "Si 0 -2.602 1.759", "Si 0 -2.602 -1.759", "Si 0 -0.015 3.527", "Si 0 -0.015 -3.527", "Si 3.536 -0.004 0", "Si -3.536 -0.004 0", "Si 0 4.165 0", "Si 3.527 1.58 -1.773", "Si 3.527 1.58 1.773", "Si -3.527 1.58 1.773", "Si -3.527 1.58 -1.773", "Ti -1.753 2.174 3.53", "Ti 1.753 2.174 -3.53", "Ti 1.753 2.174 3.53", "Ti -1.753 2.174 -3.53", "Ti 0 -4.613 0"]}, "C on the Si site 4c (number 2)": {"place in the crystal, Å": [3.528, -3.374, 2.674], "nearest atoms, from there": ["C 0.387 -0.074 0", "Si 1.652 0.001 -1.645", "Si 1.652 0.001 1.645", "Si -1.75 -0.008 1.765", "Si -1.75 -0.008 -1.765", "Ti -1.706 -1.955 0", "Ti 1.707 -1.959 0", "Ti 0.002 1.952 1.722", "Ti 0.002 1.952 -1.722", "Si -1.777 2.577 0", "Si 1.786 2.622 0", "Si -0.005 -2.617 1.796", "Si -0.005 -2.617 -1.796", "Si -3.491 0.002 0", "Si 0.008 0.004 3.528", "Si 0.008 0.004 -3.528", "Si 3.555 -0.006 0", "Si -0.004 -4.171 0", "Ti 3.517 1.972 -1.774", "Ti 3.517 1.972 1.774", "Ti -3.531 1.979 -1.782", "Ti -3.531 1.979 1.782", "Ti 1.754 -1.981 3.547", "Ti 1.754 -1.981 -3.547", "Ti -1.76 -1.991 3.564", "Ti -1.76 -1.991 -3.564"]}, "C in a hole 2.8 Å from a vacancy on the Ti site": {"place of the site that lost its atom, Å": [1.764, -5.362, 2.674], "nearest atoms, from there": ["Si 1.666 -0.48 1.772", "Si 1.666 -0.48 -1.772", "Si -1.666 -0.48 -1.772", "Si -1.666 -0.48 1.772", "Si 0 1.885 1.76", "Si 0 1.885 -1.76", "Si 1.731 1.927 0", "Si -1.731 1.927 0", "Si -1.73 -2.085 0", "Si 1.73 -2.085 0", "C 0 -2.827 0", "Ti 0 -2.795 -1.997", "Ti 0 -2.795 1.997", "Ti 3.485 0.004 0", "Ti -3.485 0.004 0", "Ti 0 0.016 3.611", "Ti 0 0.016 -3.611", "Si 3.524 1.983 -1.78", "Si 3.524 1.983 1.78", "Si -3.524 1.983 -1.78", "Si -3.524 1.983 1.78", "Si -1.761 2 -3.58", "Si 1.761 2 3.58", "Si 1.761 2 -3.58", "Si -1.761 2 3.58", "Si 0 -4.756 0", "Si -1.787 -4.794 -1.828", "Si -1.787 -4.794 1.828", "Si 1.787 -4.794 -1.828", "Si 1.787 -4.794 1.828"]}, "C in a hole 2.1 Å from a vacancy on the Si site 4c (number 2)": {"place of the site that lost its atom, Å": [3.528, -3.374, 2.674], "nearest atoms, from there": ["C 0 2.101 0", "Si 1.695 -0.033 -1.76", "Si 1.695 -0.033 1.76", "Si -1.695 -0.033 1.76", "Si -1.695 -0.033 -1.76", "Ti 1.814 -2.011 0", "Ti -1.814 -2.011 0", "Ti 0 2.035 2", "Ti 0 2.035 -2", "Si 0 -2.468 1.768", "Si 0 -2.468 -1.768", "Si 1.775 2.485 0", "Si -1.775 2.485 0", "Si 3.47 -0.007 0", "Si -3.47 -0.007 0", "Si 0 -0.029 3.594", "Si 0 -0.029 -3.594", "Si 0 -4.093 0", "Ti 3.518 1.974 -1.795", "Ti 3.518 1.974 1.795", "Ti -3.518 1.974 -1.795", "Ti -3.518 1.974 1.795", "Ti 1.769 -2.006 3.592", "Ti -1.769 -2.006 3.592", "Ti -1.769 -2.006 -3.592", "Ti 1.769 -2.006 -3.592", "Ti 0 4.713 0", "Si -1.783 4.152 -1.81", "Si -1.783 4.152 1.81", "Si 1.783 4.152 -1.81", "Si 1.783 4.152 1.81"]}}, "run_times": ["r²SCAN relaxation of the perfect crystal in our DFT code (6 atoms): 19 s on 8 vCPUs (AMD EPYC).", "r²SCAN relaxations from several starts, without symmetry, in our DFT code, 6 runs (72 to 73 atoms): 458 to 3,137 s each on 16 vCPUs (AMD EPYC, Intel Xeon).", "r²SCAN relaxation in our DFT code, 9 runs (216 to 217 atoms): 219 to 810 s each on 16 vCPUs (AMD EPYC, Intel Xeon, Intel Xeon 6975P-C).", "r²SCAN search for lower electronic states in our DFT code, 6 runs (72 to 73 atoms): 314 to 933 s each on 16 vCPUs (AMD EPYC, Intel Xeon, Intel Xeon Platinum 8488C).", "PBEsol stresses of the perfect crystal, for its volume, in our DFT code (6 atoms): 44 s on 8 vCPUs (AMD EPYC).", "PBEsol search for lower electronic states in our DFT code, 6 runs (72 to 73 atoms): 131 to 299 s each on 16 vCPUs (AMD EPYC, Intel Xeon, Intel Xeon 6975P-C).", "RPBE stresses of the perfect crystal, for its volume, in our DFT code (6 atoms): 44 s on 8 vCPUs (AMD EPYC).", "RPBE search for lower electronic states in our DFT code, 6 runs (72 to 73 atoms): 135 to 617 s each on 16 vCPUs (AMD EPYC, Intel Xeon, Intel Xeon 6975P-C).", "r²SCAN residual resistivity in our DFT code, 17 runs (72 to 217 atoms): 103 to 1,153 s each on 16 vCPUs (AMD EPYC, AMD EPYC 9R45, Intel Xeon, Intel Xeon 6975P-C, Intel Xeon Platinum 8488C).", "PBEsol residual resistivity in our DFT code, 6 runs (216 to 217 atoms): 573 to 984 s each on 16 vCPUs (AMD EPYC, Intel Xeon, Intel Xeon 6975P-C, Intel Xeon Platinum 8488C).", "RPBE residual resistivity in our DFT code, 6 runs (216 to 217 atoms): 329 to 981 s each on 16 vCPUs (AMD EPYC, AMD EPYC 9R45, Intel Xeon 6975P-C, Intel Xeon Platinum 8375C).", "LAK stresses of the perfect crystal, for its volume, in our DFT code (6 atoms): 48 s on 8 vCPUs (AMD EPYC).", "LAK residual resistivity in our DFT code, 6 runs (216 to 217 atoms): 360 to 1,087 s each on 16 vCPUs (AMD EPYC, AMD EPYC 9755, Intel Xeon, Intel Xeon 6975P-C).", "r²SCAN single point on the perfect supercell in our DFT code, 2 runs (72 to 216 atoms): 15 to 43 s each on 16 vCPUs (AMD EPYC).", "PBEsol single point on the perfect supercell in our DFT code (216 atoms): 36 s on 16 vCPUs (AMD EPYC).", "RPBE single point on the perfect supercell in our DFT code (216 atoms): 34 s on 16 vCPUs (AMD EPYC).", "r²SCAN stresses of the perfect crystal, for its volume, in our DFT code (6 atoms): 57 s on 8 vCPUs (AMD EPYC)."]}